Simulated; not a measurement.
{"formula": "Cs2Zn(SO4)2·6H2O", "space_group": "P2_1/c", "property": "point defect", "of": {"defect": "O vacancy", "site_is_one_of": [["O", "4e", 0.0104, 0.1089, 0.8277], ["O", "4e", 0.0579, 0.6818, 0.1415], ["O", "4e", 0.1616, 0.1128, 0.1592], ["O", "4e", 0.1993, 0.5789, 0.969], ["O", "4e", 0.2941, 0.5645, 0.4972], ["O", "4e", 0.3867, 0.7373, 0.0813], ["O", "4e", 0.3971, 0.5832, 0.2332]]}, "method": {"name": "r²SCAN supercell at one k-point, searched from several starting structures in PBEsol, corrected for its size, and set against HSE06's band edges", "program": "VASP 6.6.1, with our DFT code for the band edges and the permittivity, and pydefect 0.10.1 for the correction", "known_error": "Seven anion vacancies' levels were 0.6 eV from measured ones on average; formation energies were 0.5 eV off for Schottky and Frenkel pairs, nearly all in halides, and a like calculation of neutral oxygen vacancies was 0.8 eV off."}, "notes": ["The remaining notes are on the crystal's structure and ground state.", "The gap in r²SCAN is typically 20 to 30% too narrow, by our tests."], "caution": "Some of these results are doubtful; see the notes after them.", "structure": {"cell": {"a": 6.368, "b": 12.782, "c": 9.282, "beta": 106.84}, "sites": [["Cs", "4e", 0.355, 0.1449, 0.629], ["Zn", "2a", 0, 0, 0], ["H", "4e", 0.0163, 0.6826, 0.653], ["H", "4e", 0.0741, 0.5961, 0.7775], ["H", "4e", 0.0876, 0.1295, 0.2352], ["H", "4e", 0.3085, 0.6392, 0.5235], ["H", "4e", 0.3178, 0.0992, 0.2091], ["H", "4e", 0.333, 0.5603, 0.4026], ["S", "4e", 0.2587, 0.6455, 0.1048], ["O", "4e", 0.0104, 0.1089, 0.8277], ["O", "4e", 0.0579, 0.6818, 0.1415], ["O", "4e", 0.1616, 0.1128, 0.1592], ["O", "4e", 0.1993, 0.5789, 0.969], ["O", "4e", 0.2941, 0.5645, 0.4972], ["O", "4e", 0.3867, 0.7373, 0.0813], ["O", "4e", 0.3971, 0.5832, 0.2332]], "relaxed_in": "r²SCAN", "starting_structure": "a calculated one from the Materials Project"}, "values": {"stable_charges": null, "transition_levels": null, "formation_energy_with_fermi_level_at_valence_band_top_eV": null, "formation_energy_with_fermi_level_in_mid_gap_eV": null}, "ground_state": {"method": "r²SCAN", "program": "our DFT code", "energy_above_hull_meV_per_atom": 0, "magnetic_order": "none"}, "notes_on_the_results": {"notes": ["Charges from +2 to 0 were calculated, in a supercell of 124 atoms whose images lie 9.6 Å apart. There, at one mean-value k-point, away from Γ, VASP relaxed eight defect structures with PBEsol, and then, with r²SCAN, the best at each charge that the defect held. A relaxation stops, often at its first step in the second functional, once it is predicted to gain under 4 meV more in the first or 8 meV in the second, and that gain is counted. One that runs out of steps may have up to 50 meV left. The size correction (after Kumagai and Oba) uses a static permittivity of 5.2 to 5.6 by axis. Of the seven sites that O has, only three were calculated.", "The band edges are HSE06's, by our DFT code, 6.8 eV apart. Aligned by the mean electrostatic potential, HSE06's valence-band top lies 0.84 eV below r²SCAN's, and its conduction-band bottom 0.33 eV above r²SCAN's, whose gap is 5.59 eV with the supercell's settings. Unless it is said below, a deep level stays put while those edges move, so its depth changes by that edge's shift.", "The defect's levels aren't settled, since at a charge of +2 and +1 a run didn't finish or didn't settle.", "The study goes on without counting those runs of the defect, so none of the numbers below is settled. That leaves no calculated state at a charge of +2 and +1, though one there may be stable. It may lie far lower, so any formation energy below may be far too high, and any charge beyond those that were calculated is a guess. The states that are counted give no level in the gap.", "At a charge of 0, its nearest S (at first 1.48 Å away) moves about 0.15 Å inwards, and its nearest H (at first 1.74 Å away) moves by under 0.05 Å on average.", "Formation energy, not settled: 1.27 eV with the Fermi level in mid-gap (1.27 eV at the valence-band top and 1.27 eV at the conduction-band bottom), under the conditions of growth that favour the defect most, with a chemical potential, counted from the element at 0 K, of −1.79 eV for O, in equilibrium with H₂ gas at 1000 K and 1 bar, solid Cs₂SO₄ from the Materials Project and solid ZnSO₄·H₂O from the Materials Project. Under the conditions that favour it least, it costs 0.69 eV more.", "At a charge of +2 and +1 at least one starting structure didn't settle, or rearranged the whole cell, and is left out. It didn't settle on every site, so a lower one may have been missed. No run was made at a negative charge, since the search stops where PBEsol shows no level of the defect's own for more electrons, so such a state isn't ruled out."]}, "run_times": {"this_property": ["Our DFT code, r²SCAN single point (62 atoms, 12 k-points): 7 s on 16 vCPUs (AMD EPYC).", "Our DFT code, HSE06 single point with band energies (62 atoms, 8 k-points, bands at 2 k-points): 2.6 min on 32 vCPUs (Intel Xeon).", "Our DFT code, r²SCAN single point with band energies (62 atoms, 45 k-points, bands at 4 k-points): 16 s on 16 vCPUs (Intel Xeon).", "Our DFT code, r²SCAN DFPT Γ-point phonons, permittivity and Born charges with their ground state (62 atoms, 12 k-points, further k-points of its own for the field's response): 2.4 min on 16 vCPUs (AMD EPYC).", "Its runs, timed or not, include those on the perfect crystal, and any on an element, but not those behind its hull of competing phases."]}}